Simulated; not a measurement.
{"formula": "NbIr2Pt", "space_group": "P4/mmm", "property": "Mössbauer parameters", "of": {"nucleus": "193Ir"}, "method": {"name": "r²SCAN", "program": "dft", "known_error": "These runs use's own PAW data, which differ from the ground state's."}, "notes": ["Spin–orbit coupling is left out, which can move the gradients at and beside Ir and Pt. In our tests it moved some heavy elements' by next to nothing, and Bi's in Bi₂Se₃ by over half."], "structure": {"cell": {"a": 3.957, "c": 3.85}, "sites": [["Nb", "1a", 0, 0, 0], ["Ir", "2e", 0, 0.5, 0.5], ["Pt", "1c", 0.5, 0.5, 0]], "relaxed_in": "r²SCAN", "starting_structure": "a calculated one from the Alexandria database"}, "values": {"sites": {"Ir": {"isomer_shift_mm_per_s": 0.24, "quadrupole_splitting_mm_per_s": 0.85, "Vzz_1e21_V_per_m2": 5.19, "asymmetry": 0.64, "Vzz_axis": "along c"}}}, "ground_state": {"method": "r²SCAN", "program": "dft", "energy_above_hull_meV_per_atom": 69, "magnetic_order": "none"}, "notes_on_the_results": {"notes": ["The parameters are for atoms at rest. Velocities are for the γ ray of 73 keV. The splitting has the sign of eQVzz, for the ground level's tabulated quadrupole moment Q of +751 mb (Stone, IAEA, INDC(NDS)-0833, 2021).", "By Löwdin's projections in the DFT code, Ir's d orbitals hold 7.94 electrons, and dxy + dx²−y² − (dxz + dyz)/2 − dz² is −0.03, with z along the axis of Vzz. These counts move charge from anions to cations, so they compare only between sites with like neighbours, and to about 0.03 electron. A positive imbalance makes Vzz more positive, but uneven p orbitals, which aren't counted, often outweigh it.", "The isomer shift is against Ir metal, from the density at the nucleus by a straight line that is fitted to the measured shifts of 7 sites. So few sites make the known error itself unsure, and five of them are complex ions, which we calculated in salts of our own choice."]}, "run_times": {"this_property": ["r²SCAN single point with electric field gradients (4 atoms, 16,000 k-points): 68 s on 4 vCPUs (Intel Xeon).", "r²SCAN single point with electric field gradients on a coarser k-mesh as a check (4 atoms, 6,300 k-points): 59 s on 4 vCPUs (Intel Xeon).", "r²SCAN single point (4 atoms, 3,528 k-points): 32 s on 4 vCPUs (Intel Xeon).", "Together these used 11 vCPU-minutes."]}}